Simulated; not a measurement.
{"formula": "Ti5ZnAl2", "space_group": "I4/mmm", "property": "magnetic ground state among collinear orders", "method": {"name": "r²SCAN", "program": "dft", "known_error": "On metals with no moment on V to Ni or in an f shell in our tests, it told rightly whether a magnet has a net moment or is an antiferromagnet in 4 of 7, gave moments to 7 of 18 that have no magnetic order, and made weak magnets' moments several times too large. Its competing phases and elements may have used any of our builds. Put on one zero, their energies agreed within 0.13 meV per atom in nine of ten, but about one magnetic run in fifty ended in another state."}, "notes": ["The moments are spins alone, and a site's is that within a sphere whose radius is about 0.4 of its atom's shortest bond.", "A label such as Ti1 counts that element's sites, in the structure's order."], "caution": "Some of these results are doubtful; see the notes after them.", "values": {"magnetic_order": "ferrimagnetic", "kind_of_order_is_decided_in_this_method": false, "net_moment_μB_per_formula_unit": 0.8, "magnetisation_T": 0.073, "site_moments_μB": {"Ti1": -0.2, "Ti2": 0.21}, "spin_polarisation_at_fermi_level_percent": -15, "list_of_orders": [{"order": "the ground state's order (spins opposed in all of the Ti1–Ti2 pairs at 2.85 Å and none of the Ti2–Ti2 pairs at 3.97 Å)", "energy_meV_per_magnetic_atom": 0}, {"order": "spins opposed in all of the Ti1–Ti2 pairs at 2.85 Å and all of the Ti2–Ti2 pairs at 3.97 Å", "energy_meV_per_magnetic_atom": 0.7}, {"order": "no moments", "energy_meV_per_magnetic_atom": 1.7}]}, "structure": {"cell": {"a": 4.005, "c": 16.051}, "sites": [["Ti", "2a", 0, 0, 0], ["Ti", "8g", 0, 0.5, 0.1263], ["Zn", "2b", 0, 0, 0.5], ["Al", "4e", 0, 0, 0.2493]], "relaxed_in": "r²SCAN", "starting_structure": "a calculated one from the Alexandria database"}, "ground_state": {"method": "r²SCAN", "program": "dft", "energy_above_hull_meV_per_atom": 53}, "notes_on_the_results": {"notes": ["By their coarse meshes of k-points, the list's energies can be several meV off.", "The polarisation is averaged over about 0.1 eV, and is negative since it favours the minority spin.", "The magnetic order is undecided, since the lowest states are too close to rank with confidence. One of them has no moments, and the values are for another. Spins are parallel out to 2.83 Å, and opposed in all of the Ti1–Ti2 pairs at 2.85 Å and in none of the Ti2–Ti2 pairs at 3.97 Å. DFT often gives a metal weak moments that the real one lacks, so this one's may not be real.", "This is the lowest state found from 13 collinear starts. The list's distances and energies, per Ti, are from rougher runs with fewer k-points, on the structure relaxed from parallel spins. Some spins of a parallel start turned over by themselves, so there is no relaxed parallel state to compare with."]}}